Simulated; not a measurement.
{"formula": "CaSiF6·2H2O", "space_group": "P2_1/c", "property": "effective masses", "method": {"name": "r²SCAN without spin–orbit coupling or phonons, as the bare bands' conductivity masses, averaged over each edge's carriers at 300 K", "program": "The DFT code and BoltzTraP2 26.3.1", "known_error": "We have no test on bands as narrow as its holes', whose masses depend strongly on the functional, and whose real carriers often hop as small polarons, while in our tests the electrons' masses of 12 semiconductors were 8% off HSE06's."}, "notes": ["A carrier's mass is the harmonic mean over directions.", "The distance to the next band is the least at one k-point, among the states within 0.1 eV of the edge.", "A density-of-states mass gives the effective density of states at 300 K, and can lie under the conductivity mass where a band isn't parabolic.", "Values are capped at 50 mₑ. A heavier mass is only rough, and the interpolation's noise can make it far too light.", "Coordinates of k are in the reciprocal axes of the conventional cell.", "The remaining notes are on the crystal's structure and ground state.", "The gap in r²SCAN is typically 20 to 30% too narrow, by our tests."], "caution": "Some of these results are doubtful; see the notes after them.", "values": {"electron_mass_mₑ": 0.59, "electron_masses_by_direction_mₑ": {"at 10° from the normal to the ab plane": 0.57, "at 10° from a": 0.59, "along b": 0.61}, "electron_density_of_states_mass_mₑ": 0.58, "effective_density_of_conduction_states_at_300_K_per_cm3": 1.1e+19, "conduction_bottom_at": "Γ", "distance_to_the_next_conduction_band_eV": 1.14, "hole_mass_mₑ": 46, "hole_masses_by_direction_mₑ": {"at 4° from the normal to the bc plane": 34, "along b": 41, "at 4° from c": "over 50"}, "hole_density_of_states_mass_mₑ": 25, "effective_density_of_valence_states_at_300_K_per_cm3": 3.1e+21, "valence_top_at": "near k = (0.26, 0.02, −0.38)", "distance_to_the_next_valence_band_eV": 0.0}, "structure": {"cell": {"a": 5.68, "b": 9.107, "c": 11.133, "beta": 111.25}, "sites": [["Ca", "4e", 0.2065, 0.1864, 0.0467], ["H", "4e", 0.2322, 0.5978, 0.6762], ["H", "4e", 0.3347, 0.6469, 0.5707], ["H", "4e", 0.3413, 0.6406, 0.9511], ["H", "4e", 0.4721, 0.13, 0.4072], ["Si", "4e", 0.1357, 0.5379, 0.2345], ["O", "4e", 0.2126, 0.5816, 0.5868], ["O", "4e", 0.4754, 0.6931, 0.018], ["F", "4e", 0.0073, 0.6563, 0.3121], ["F", "4e", 0.0274, 0.6408, 0.1001], ["F", "4e", 0.1433, 0.5549, 0.8156], ["F", "4e", 0.2458, 0.0647, 0.8701], ["F", "4e", 0.2629, 0.0835, 0.6604], ["F", "4e", 0.4082, 0.6379, 0.2843]], "relaxed_in": "r²SCAN", "starting_structure": "a calculated one from the Materials Project"}, "ground_state": {"method": "r²SCAN", "program": "dft", "energy_above_hull_meV_per_atom": 0, "magnetic_order": "none"}, "notes_on_the_results": {"notes": ["Holes, whose edge lies at a point near k = (0.26, 0.02, −0.38): 34.3 mₑ at 4° from the normal to the bc plane, 41.1 along b and 81 at 4° from c, with a harmonic mean of 45.6. Their density-of-states mass, with all bands and valleys, is 24.7 mₑ. At the edge's own wavevector, the next band lies 0.05 eV lower. Among the states within 0.1 eV of the edge, that vertical distance falls to zero.", "HSE06 puts the valence top at zone-boundary point k = (0.5, 0.5, 0), so the holes' masses may differ from these.", "A check of the slopes at some points suggests that the interpolation makes the holes about 9% too heavy."]}, "run_times": {"this_property": ["r²SCAN single point with band energies, 6 runs (56 atoms, 16 k-points): from 9 s (bands at 1 k-point) to 97 s (bands at 320 k-points) on 16 vCPUs (AMD EPYC), summing to 4.0 min.", "BoltzTraP2, band interpolation and Boltzmann transport (56 atoms, 9 bands, 270 irreducible k-points): 4 s on 4 vCPUs (AMD EPYC).", "Together these used 64 vCPU-minutes."]}}